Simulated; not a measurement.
{"property": "binding of a point defect to a dislocation", "host": "Si", "host_structure": "diamond-cubic", "dislocation": "Lomer edge dislocation", "burgers_vector": "1/2⟨110⟩, 3.85 Å long", "line": "⟨110⟩", "glide_plane": "{001}", "form": "5/7 ring (rings as seen along the line)", "defect": "interstitial Al", "series": ["Interstitials at the Lomer edge dislocation in Si, by defect", "Interstitial Al at the dislocations of Si, by dislocation", "Interstitial Al at the Lomer edge dislocation in diamond-cubic elements, by host"], "definition": "The defect's energy in the perfect crystal less that at its best place found at the core, each over the same cell without it, so that a positive value means attraction. The defect is defined by the atoms added and removed, and may take any shape. The main value has the Fermi level at the middle of each method's own gap, and on each side the charge that HSE06 makes stable there, among those found. The cores' own bands keep their filling.", "cell": "A periodic cell of 560 atoms, 15.4 Å long along the line, has two straight dislocations of opposite sign. Each lies 19 Å from the nearest other, and the cell was strained to cancel its mean stress, except along the line. One dislocation takes the defect.", "method": "Plane-wave PAW DFT in our DFT code, at 0 K, with no vibrations or spin–orbit coupling. Every run has a cutoff of 330 eV (the middle of its fade, and below the program's default for many elements) and Gaussian smearing of 0.01 eV. r²SCAN relaxed the structures, at its own lattice. The values in HSE06 and a dielectric-dependent r²SCAN hybrid (8.5% exact exchange, which is 1/ε∞ in r²SCAN) are single points on those. Each supercell's energy follows our DFT code's search for lower electronic states, magnetic ones included. The reference is a perfect supercell of 576 atoms with the same length along the line. Forces are under 0.02 eV/Å, at the k-point (¼, ¼, ¼). Charged cells have Kumagai and Oba's correction, with r²SCAN's static permittivity (a mean of 11.7), and the two cells are aligned by the potential at the atoms farthest from the cores. A charge counts only where our own test finds its carriers bound to the defect, and not spread through the cell or along a core. A carrier that only a hybrid's own relaxation would trap is missed.", "search": "At the core the learned potential PET-MAD made 96 relaxations, from unlike hollows and other places and from random leaps. At each charge of the main search another learned potential relaxed 76 starts. In 120 more in all, the interstitial had changed places with a near atom. DFT relaxed 17 structures: the lowest of those, and at other charges its own lowest. The perfect crystal was searched likewise, with 13 in DFT.", "known_errors": "This kind of calculation missed its small check against measurements. In Si, r²SCAN binds neutral O 44% and neutral B 90% more strongly than measured, and neutral Au 53% more weakly, though measurements average over sites. A weaker check of sites, mostly against images of nitride alloys, passed with 9 of 10: in eight cases in GaN, AlN and diamond (four from one experiment) r²SCAN puts the solute on the observed side of the core, as its size alone would, and in GaN it picks the dislocation that gathers more Al, but not the one that gathers more Mg. Binding energies in other hosts, and the charge levels, are unchecked. In 15 repeats, a cell with 1.8 times the atoms changed r²SCAN's binding by 0.025 eV (3%) on average, and by up to 0.08 eV (20%) for a charged dopant in GaAs. In 5, a longer line changed it by 0.016 eV (1%) on average. In 29 random cases, two searches from different seeds, one twice as wide and neither with exchanges of atoms, gave main values within 0.05 eV in 25. For a vacancy and an interstitial in SiC they differed by 0.6 and 0.7 eV (19 and 66%). In 6 cases the energy at some charge differed by over 0.1 eV, so the other charges and the levels are less sure. On 67 bindings in 14 semiconductors, r²SCAN in VASP differed by 0.024 eV (2%) on average, and at most by 0.18 eV (43%), for Cu in InP. That leaves out five in which VASP ended in another spin state, and those in which it gave no value. In 58 tests of r²SCAN, PBEsol and RPBE on small cells, these settings gave forces within 0.5% of those at 600 eV with the default cores.", "doubts": ["Some of these results are doubtful; see the notes after them."], "charge": {"at_the_core": -1, "in_the_perfect_crystal": 1}, "binding_energy_eV": {"r²SCAN": 1.47, "HSE06": 1.45, "dielectric-dependent r²SCAN hybrid": 1.54}, "by_charge": {"+3": {"r²SCAN at the core": "leaves holes in a band", "r²SCAN in the perfect crystal": "leaves holes in a band"}, "+2": {"r²SCAN at the core": "not calculated", "r²SCAN in the perfect crystal": "10 Si at 2.48–2.77 Å, 1.0 μB"}, "+1": {"r²SCAN at the core": "11 Si at 2.74–3.41 Å, 0.0 μB", "r²SCAN in the perfect crystal": "10 Si at 2.48–2.77 Å, 0.0 μB", "binding_eV": {"r²SCAN": 1.15, "HSE06": 1.26}}, "0": {"r²SCAN at the core": "4 Si at 2.41–2.97 Å, 1.0 μB, and metastable, as freeing carriers to a band gains 0.11 eV", "r²SCAN in the perfect crystal": "7 Si at 2.37–2.84 Å, 1.0 μB, and metastable, as freeing carriers to a band gains 0.63 eV"}, "−1": {"r²SCAN at the core": "5 Si at 2.57–2.69 Å, 0.0 μB", "r²SCAN in the perfect crystal": "7 Si at 2.39–2.76 Å, 0.0 μB, and metastable, as freeing carriers to a band gains 0.60 eV"}, "−3": {"r²SCAN at the core": "leaves electrons in a band", "r²SCAN in the perfect crystal": "not calculated"}}, "charge_levels": {"about": "Transitions between the charges that count, in eV above the perfect crystal's valence edge, so with no shallow, hydrogen-like ones. HSE06 has only the charges that r²SCAN makes stable in or near its gap, at the core or in the crystal. The core's are given only within the window in which the clean core stays neutral, as judged by the clean array's bands and by opening a bond to trap two carriers.", "r²SCAN": {"crystal's_gap": 0.77, "in_the_perfect_crystal": "none found", "window": [0.21, 0.54], "at_the_core": "none found", "binding_eV_with_the_Fermi_level_at_the_window's_ends": [1.15, 1.78]}, "HSE06": {"crystal's_gap": 1.15, "in_the_perfect_crystal": {"+2/+1": 0.22}, "window": [0.23, 0.93], "at_the_core": {"+1/−1": 0.48}, "binding_eV_with_the_Fermi_level_at_the_window's_ends": [1.26, 2.16]}}, "by_place": {"about": "r²SCAN's binding at each unlike place that it relaxed, with the charge +1 there and in the perfect crystal. It leaves out 1 where the defect didn't hold that charge or the other dislocation changed, which may be lower. ", "columns": ["x from the core's middle (Å)", "y", "the clean site's volume (% over the crystal's)", "nearest atoms", "binding (eV)"], "rows": [[0.0, -1.2, 9.2, "11 Si at 2.74–3.41 Å", 1.15], [0.0, -0.2, 5.0, "13 Si at 2.76–3.30 Å", 1.1], [-3.1, -0.4, 5.3, "5 Si at 2.39–2.68 Å", 0.79], [-0.7, -1.2, 9.0, "2 Si at 2.37–2.44 Å", 0.78], [-2.0, -4.5, 9.8, "10 Si at 2.55–3.00 Å", 0.56], [4.6, -1.8, 4.0, "8 Si at 2.44–2.95 Å"]]}, "structures_in_r²SCAN": {"about": "Of the main states. Atoms are given in Å from the guest, with z along the line, and at the core y normal to {001}. The crystal's nearest neighbours are 2.36 Å apart. An interstitial's clean site is the six nearest atoms of the clean cell. A Löwdin charge depends on its basis, and suits only a comparison of the two places.", "clean_core": {"period_ang": 3.85, "in_7.70_ang_of_line": {"rings_of_3_4_5_or_7_atoms": {"5": 4, "7": 4}, "atoms_without_their_four_usual_neighbours": {}}, "shortest_and_longest_bonds_ang": {"Si–Si": [2.27, 2.56]}, "least_and_greatest_bond_angle_deg": [96, 129]}, "at_the_core": {"ang_from_the_core's_middle": 2.9, "side": "away from the extra half-plane (stretched)", "clean_site's_Voronoi_volume_percent_over_the_crystal's": 13.6, "electron's_potential_energy_at_the_clean_site_over_the_far_atoms'_eV": -0.51, "nearest_atoms": "5 Si at 2.57–2.69 Å", "host_atoms_that_moved_over_0.3_bonds": 2, "Lowdin_charge_e": 0.06, "moment_added_to_the_cell_muB": 0.0, "charge_correction_eV": 0.06, "atoms": ["Al 0.00 0.00 0.00", "Si 0.02 -1.63 1.98", "Si 0.13 -1.75 -1.89", "Si 2.38 1.07 0.12", "Si -2.38 1.13 0.17", "Si -0.53 0.87 -2.49", "Si 0.04 -0.20 3.94", "Si 0.69 -0.47 -3.87", "Si 2.78 2.37 -1.81", "Si -1.90 -3.11 -1.85", "Si 2.09 -3.14 -1.79", "Si 2.75 2.39 2.05", "Si -1.91 -3.10 2.06", "Si -2.70 2.42 2.11", "Si -4.18 -0.39 0.15", "Si 1.99 -3.09 2.05", "Si -2.93 2.57 -1.66"]}, "in_the_perfect_crystal": {"nearest_atoms": "10 Si at 2.48–2.77 Å", "host_atoms_that_moved_over_0.3_bonds": 0, "Lowdin_charge_e": 0.24, "moment_added_to_the_cell_muB": 0.0, "charge_correction_eV": 0.07, "atoms": ["Al 0.00 0.00 0.00", "Si 1.17 -0.83 2.02", "Si 1.17 -0.83 -2.02", "Si -2.34 -0.83 0.00", "Si 0.00 2.48 0.00", "Si -2.25 1.59 0.00", "Si 1.13 1.59 1.95", "Si -1.13 -1.60 1.95", "Si -1.13 -1.60 -1.95", "Si 1.13 1.59 -1.95", "Si 2.26 -1.60 0.00"]}}, "notes_on_the_results": {"doubts": ["So whatever happens over about 5 Å from a core may owe more to the cell than to a lone dislocation."]}, "run_times": ["r²SCAN relaxation of the host alone in the dipole's cell, with a search for lower electronic states, in our DFT code (560 atoms): 302 s on 32 vCPUs (AMD EPYC).", "a search of a defect's sites and shapes, with the learned potential PET-MAD, 2 runs (560 to 576 atoms): 338 to 407 s each on 16 vCPUs (AMD EPYC).", "r²SCAN relaxation of the defect in the dipole's cell, with a search for lower electronic states, in our DFT code, 17 runs (561 atoms): 323 to 1,594 s each on 32 vCPUs (AMD EPYC, Intel Xeon).", "relaxations with a learned potential, and not DFT, 14 runs (561 to 577 atoms): 8 to 17 s each on one shared H100.", "r²SCAN relaxation of the host after the guest has left, in the dipole's cell, with a search for lower electronic states, in our DFT code (560 atoms): 698 s on 32 vCPUs (AMD EPYC).", "HSE06 single point of the defect in the dipole's cell, with a search for lower electronic states, in our DFT code, 2 runs (561 atoms): 42 to 46 s each on one H100.", "HSE06 single point of the host alone in the dipole's cell, with a search for lower electronic states, in our DFT code (560 atoms): 49 s on one H100.", "r²SCAN relaxation of carriers that the clean core traps, in the dipole's cell, with a search for lower electronic states, in our DFT code, 2 runs (560 atoms): 529 to 591 s each on 32 vCPUs (AMD EPYC).", "dielectric-dependent r²SCAN hybrid single point of the defect in the dipole's cell, with a search for lower electronic states, in our DFT code (561 atoms): 58 s on one H100.", "dielectric-dependent r²SCAN hybrid single point of the host alone in the dipole's cell, with a search for lower electronic states, in our DFT code (560 atoms): 56 s on one H200.", "r²SCAN relaxation of the host alone in the perfect supercell, with a search for lower electronic states, in our DFT code (576 atoms): 321 s on 32 vCPUs (AMD EPYC).", "r²SCAN relaxation of the defect in the perfect supercell, with a search for lower electronic states, in our DFT code, 13 runs (577 atoms): 308 to 3,006 s each on 32 vCPUs (AMD EPYC).", "HSE06 single point of the defect in the perfect supercell, with a search for lower electronic states, in our DFT code, 3 runs (577 atoms): 42 to 51 s each on one H200.", "HSE06 single point of the host alone in the perfect supercell, with a search for lower electronic states, in our DFT code (576 atoms): 47 s on one H100.", "dielectric-dependent r²SCAN hybrid single point of the defect in the perfect supercell, with a search for lower electronic states, in our DFT code (577 atoms): 55 s on one H200.", "dielectric-dependent r²SCAN hybrid single point of the host alone in the perfect supercell, with a search for lower electronic states, in our DFT code (576 atoms): 56 s on one H200."]}